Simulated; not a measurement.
{"formula": "EuTe", "space_group": "Fm-3m", "property": "the optical frequencies, with the atoms that move in each", "method": {"name": "lattice dynamics at Γ, starting from the crystal as relaxed in rev-vdW-DF2", "program": "VASP 6.6.1", "run_in": "rev-vdW-DF2", "as_run": ["VASP calculated the vibrations at Γ from displacements in rev-vdW-DF2, for the relaxed crystal, in its magnetic order."], "in_general": "The harmonic frequencies at the zone centre of the primitive cell are calculated in the ground state's own method and magnetic order, for a metal or an insulator. They leave out the longitudinal shift, anharmonicity and the rest of the zone, so they can't show that a crystal is stable. Against 15 or more crystals' measurements, r²SCAN's and HSE06's highest frequency was typically 2 or 3% off, more if soft. Our DFT code gives the force constants, or VASP the forces on displaced atoms, from which our own scripts take them. The scripts impose the crystal's symmetry and the acoustic sum rule, and find the modes.", "caveats": ["The ground state's runs didn't search the filling of the open d or f shell, so a state of lower energy, perhaps with a gap, may have been missed."]}, "notes": ["VASP calculated the vibrations at Γ from displacements in rev-vdW-DF2, for the relaxed crystal, in its magnetic order."], "structure": {"cell": {"a": 6.464}, "sites": [["Eu", "4a", 0, 0, 0], ["Te", "4b", 0.5, 0.5, 0.5]], "relaxed_in": "rev-vdW-DF2", "starting_structure": "a measured one from the Crystallography Open Database"}, "values": {"lowest_optical_vibration_at_Γ_in_cm⁻¹": 119, "highest_vibration_at_Γ_without_the_longitudinal_shift_in_cm⁻¹": 119}, "notes_on_the_results": {"notes": ["Optical vibrations at Γ in cm⁻¹: 119 (×3). Its kinetic energy is 54% Te and 46% Eu.", "Each element's frequency in cm⁻¹, if one of its atoms moved in every primitive cell, all in step, with the other atoms held, as a root mean square over sites and directions: Eu 80 and Te 87. The root mean square of all the frequencies at Γ, with the three acoustic ones as zero, is 84 cm⁻¹."]}, "run_times": {"this_calculation": ["VASP, rev-vdW-DF2 forces in one displaced cell for Γ phonons, 2 runs (2 atoms, 15×15×15 k-mesh, spin-polarised): 2.8 to 3.5 min each on 16 vCPUs."]}}